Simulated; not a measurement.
{"step": "N2H4* → 2 NH2*", "covered_by": "dmpd*, 2 in the cell, or 1.3 a nm²", "abbreviations": {"dmpd": "2,4-dimethylpentadienyl, C7H11"}, "face": "Ru(0001)", "about": "Part of a network of reactions for the thermal atomic layer deposition of Ru on itself. The slab was cut from the crystal at rev-vdW-DF2's lattice (a = 2.711, c = 4.276 Å), and is 6.4 Å thick, with its lowest 50% of atoms held. In rev-vdW-DF2's tests of this slab with Cl, CO and an adatom, a finer k-mesh than the energies' moved an energy of adsorption by up to 0.01 eV (0.5%), a wider cell (where the site was the same) by 0.01 eV (0.6%), and more held layers by 0.07 eV (3.3%), where the percentages are of those energies' mean size.", "method": "Plane-wave PAW DFT in our DFT code. rev-vdW-DF2 made the structures and vibrations, from starts that learned potentials proposed, and r²SCAN+rVV10, optB88-vdW and RPBE are single points on those structures. optB88-vdW is close kin to rev-vdW-DF2, so their agreement shows little. RPBE has no dispersion, so it binds large fragments too weakly, to the slab and to each other. A star marks what is adsorbed. Energies are electronic, with no zero-point energy unless they say so. PET-MAD ran with D3 dispersion. The slab is Ru100, with its lowest 50 atoms held, in a cell of 1.59 nm² by 25 Å, with a dipole correction. Its k-mesh is 2×2 shifted for structures and 3×3 shifted for energies, which are extrapolated from a Gaussian smearing of 0.2 eV. Each energy had a search for lower electronic states. rev-vdW-DF2's also tested for a magnet, and the other methods have spin only where it found one. In a bond or a structure the slab's atoms are marked (s) and the layer's (l), and z is from the slab's highest atom under the layer alone. Atoms count as bonded within 1.22 times the sum of their covalent radii plus 0.1 Å, and hollows of different stacking aren't told apart. Wavenumbers are with the slab held still, so by the reduced mass the stretch of a bond to one of its atoms is too low, by up to about half where that atom is much the lighter. The layer is held still too, so the stretch of a heavy atom's bond to one of its light atoms can be several times too low. The layer's copies are spectators, and whatever the equation names is added to them. Every structure has that same count, which stay whole on the slab but are arranged anew, and its energy is taken against the layer alone, as its own search arranged it, which needn't be the lowest way. What is added can squeeze the spectators into the rest of a small cell, which can cost more than on a wide face at this coverage. Only a metal atom that is added, bare or in a complex, may bond to spectators, and not if one of its ligands is their like. Any other bond to one counts as another species, and so as another step. Whether such a layer would form, or last at a process's temperature, isn't tested here. Each reactant and product is at its lowest found, in a cell of its own with the whole layer.", "the_layer_alone_in_rev-vdW-DF2": {"copies_by_their_bonds": {"C to 1 Ru (×3); C to 3 Ru (×2); H to 1 Ru": 2}}, "search": "The learned potential PET-MAD began 18 scans and 40 guesses with the bonds half made, tried tops in 64 further arrangements of the spectators, and refined the lowest. DFT tried 3 of its lowest paths, and a lower one may exist. Moves between sites, of the spectators too, are taken to be faster than the step.", "known_errors": ["Against 15 barriers of small molecules on Ru, Rh, Ir and NiAl, derived from measurements (three are those of functionals that match molecular beams, one of them RPBE), the mean absolute error was 0.41 eV (46% of the mean size) in rev-vdW-DF2, 0.50 (55%) in r²SCAN+rVV10, 0.35 (39%) in optB88-vdW and 0.16 (18%) in RPBE. On average rev-vdW-DF2 put the 7 from the gas 0.56 eV (77%) too low, the 5 splittings on the surface 0.29 eV (31%) too low and the 3 recombinations 0.28 eV (22%) too high. In rev-vdW-DF2, 29 differences between them of over 0.2 eV (0.87 on average) were 58% off, and 86% had the right sign. So rev-vdW-DF2 missed our pass mark (0.2 eV and 25%, with differences under 50% off and 85% right in sign). RPBE met it. Trends between faces are barely tested. No measured case had a halogen, a precursor or a large ligand, or was on Mo or a silicide.", "That check is of clean faces. Among spectators only two values were checked, water's binding among O on Ru and CO's barrier to burning among O on Rh (with 0.44 of a layer, against the measured 0.5), and the mean absolute error was 0.18 eV (20% of the mean size) in rev-vdW-DF2, 0.33 (37%) in r²SCAN+rVV10, 0.18 (21%) in optB88-vdW and 0.27 (30%) in RPBE. These are too few for a pass.", "A lower arrangement may exist. A fragment that is no step's reactant has seldom had such a start.", "Of 161 random states and tops on covered faces, a search twice as long from another seed found one lower by over 0.1 eV for 29 (18%), by 1.12 eV at most, and only a higher one for 25. It found one for 1 of the 2 that had none.", "In 14 random cases with no spin in the narrower cells, VASP's r²SCAN+rVV10 gave the saddles' heights over their two ends within 0.008 eV of this program's on average (1.0% of their mean size), and 0.04 eV at worst."], "outcome": "The top is a saddle that was converged on DFT's forces, with a negative curvature along its mode. DFT relaxations from its two sides gave the structures before and after it. Those could stop at 0.05 eV/Å, so either may be a shelf and no true minimum.", "top_above_the_reactants_eV": {"covered": {"rev-vdW-DF2": 0.27, "r²SCAN+rVV10": 0.36, "optB88-vdW": 0.23, "RPBE": 0.26, "range": "0.13 eV, 46% of their mean size (0.13 eV without RPBE)"}, "clean": {"rev-vdW-DF2": 0.31, "r²SCAN+rVV10": 0.4, "optB88-vdW": 0.26, "RPBE": 0.29}}, "top_above_the_free_molecule_eV": {"covered": {"rev-vdW-DF2": -1.13, "r²SCAN+rVV10": -1.21, "optB88-vdW": -1.14, "RPBE": -0.17, "range": "1.04 eV, 114% of their mean size (0.08 eV without RPBE)", "signs": "agree"}, "clean": {"rev-vdW-DF2": -1.43, "r²SCAN+rVV10": -1.51, "optB88-vdW": -1.41, "RPBE": -0.49}}, "top_above_the_products_eV": {"covered": {"rev-vdW-DF2": 2.01, "r²SCAN+rVV10": 2.23, "optB88-vdW": 1.95, "RPBE": 1.96, "range": "0.28 eV, 14% of their mean size (0.28 eV without RPBE)"}, "clean": {"rev-vdW-DF2": 1.96, "r²SCAN+rVV10": 2.16, "optB88-vdW": 1.94, "RPBE": 1.89}}, "reaction_energy_eV": {"covered": {"rev-vdW-DF2": -1.74, "r²SCAN+rVV10": -1.88, "optB88-vdW": -1.73, "RPBE": -1.7, "range": "0.18 eV, 10% of their mean size (0.15 eV without RPBE)", "signs": "agree"}, "clean": {"rev-vdW-DF2": -1.65, "r²SCAN+rVV10": -1.76, "optB88-vdW": -1.67, "RPBE": -1.59}}, "rise_of_the_top_from_the_clean_face_eV": {"rev-vdW-DF2": 0.29, "r²SCAN+rVV10": 0.31, "optB88-vdW": 0.28, "RPBE": 0.32, "range": "0.04 eV, 13% of their mean size (0.03 eV without RPBE)", "signs": "agree"}, "rates": {"about": "By transition-state theory, at kT/h over the highest in free energy of the top and the two sides, with no tunnelling, diffusion or count of equivalent paths. Where two fragments meet, a constant is per site, and is to be multiplied by both coverages. The adsorbate's atoms vibrate harmonically on a rigid slab, with imaginary modes and those under 50 cm⁻¹ raised to that, which understates the entropy of what is loosely bound. They leave out the layer's own vibrations and the entropy of its arrangements.", "°C": [200, 300, 400], "forward": {"rev-vdW-DF2_zero_point_change_to_the_top_eV": -0.1, "rev-vdW-DF2_prefactor_over_the_top_at_300_°C_per_s": "9.3e+12", "log10_rate_constant_per_s": {"rev-vdW-DF2": [11.0, 11.4, 11.7], "r²SCAN+rVV10": [10.1, 10.7, 11.1], "optB88-vdW": [11.5, 11.9, 12.1], "RPBE": [11.2, 11.5, 11.8], "range": [1.4, 1.2, 1.0], "range_without_RPBE": [1.4, 1.2, 1.0]}}, "backward": {"rev-vdW-DF2_zero_point_change_to_the_top_eV": -0.01, "rev-vdW-DF2_prefactor_over_the_top_at_300_°C_per_s": "1.1e+13", "log10_rate_constant_per_s": {"rev-vdW-DF2": [-8.3, -4.6, -1.9], "r²SCAN+rVV10": [-10.7, -6.5, -3.6], "optB88-vdW": [-7.7, -4.0, -1.5], "RPBE": [-7.8, -4.1, -1.6], "range": [3.0, 2.5, 2.1], "range_without_RPBE": [3.0, 2.5, 2.1]}}, "from_the_gas": {"about": "Of an ideal gas that is trapped at every collision, and then either leaves or takes this step, on 15 sites a nm². It assumes a free way to where the path begins, which may be a ready hole in the layer, so the real chance may be orders of magnitude lower.", "collisions_per_site_and_s_at_10_Pa": [14000.0, 13000.0, 12000.0], "log10_chance_per_collision_if_the_way_in_is_free": {"rev-vdW-DF2": [0.0, 0.0, 0.0], "r²SCAN+rVV10": [0.0, 0.0, 0.0], "optB88-vdW": [0.0, 0.0, 0.0], "RPBE": [-2.1, -2.3, -2.5], "range": [2.1, 2.3, 2.5], "range_without_RPBE": [0.0, 0.0, 0.0]}}}, "in_rev-vdW-DF2": {"apart": {"N2H4*": "N to 1 Ru (×2)", "NH2*": "N to 2 Ru"}, "along_the_path": {"before": {"eV_against_the_top_on_the_structures_mesh": -0.28, "parting_N1–N4_Å": 1.47, "bonded": "N to 1 Ru (×2)"}, "top": {"eV_against_the_top_on_the_structures_mesh": 0.0, "parting_N1–N4_Å": 1.85, "bonded": "N to 1 Ru (×2)"}, "after": {"eV_against_the_top_on_the_structures_mesh": -1.7, "parting_N1–N4_Å": 5.28, "bonded": "N to 2 Ru (×2)"}}, "at_the_top": {"bonds_to_the_slab_Å": {"N1–Ru(s)": [2.06], "N4–Ru(s)": [2.06]}, "own_bonds_Å": {"N1–H2": 1.03, "N1–H3": 1.03, "N4–H5": 1.03, "N4–H6": 1.03}, "bader_charge_e": -0.14, "bader_charges_e": {"N1": -0.79, "H2": 0.36, "H3": 0.36, "N4": -0.79, "H5": 0.36, "H6": 0.36}, "work_function_eV": {"the_layer_alone": 3.85, "with_it": 3.38}, "wavenumbers_cm-1": "421i 120 133 207 419 429 534 555 797 846 870 886 1418 1440 3278 3284 3401 3405", "to_the_nearest_spectators_Å": ["H3–H(l) 2.64", "H6–H(l) 2.97"], "structure_Å": "N1 0.00 0.00 1.95; H2 -0.62 -0.62 2.48; H3 0.84 0.22 2.50; N4 -0.91 1.61 1.95; H5 -0.29 2.23 2.48; H6 -1.76 1.40 2.49; Ru(s) 0.22 -0.36 -0.07; Ru(s) -1.12 1.96 -0.07; H(l) 3.19 -0.97 2.71; H(l) -4.53 2.36 2.09"}}, "notes": ["Some of the clean face's values are from a cell of another width."], "doubts": ["The barrier to getting through the layer from the gas has no estimate here, and may be what limits this step."], "run_times": ["a search for a fragment's layers with the learned potential PET-MAD (244 atoms): 5,777 s on 16 vCPUs (AMD EPYC).", "anneals by molecular dynamics, and relaxations with a learned potential, and not DFT (136 atoms): 109 s on one shared H100.", "relaxations with a learned potential, and not DFT (136 atoms): 1 s on one shared H100.", "rev-vdW-DF2 relaxation of a slab in our DFT code, 4 runs (136 atoms): 282 to 364 s each on 16 vCPUs (AMD EPYC).", "rev-vdW-DF2 single point on a slab in our DFT code, with a search for lower electronic states, 4 runs (136 to 142 atoms): 92 to 1,557 s each on 16 vCPUs (AMD EPYC, Intel Xeon).", "a search for a fragment's poses with the learned potential PET-MAD (106 atoms): 143 s on 16 vCPUs (AMD EPYC).", "a search for a step's saddles with the learned potential PET-MAD, 2 runs (106 to 142 atoms): 2,220 to 2,222 s each on 16 vCPUs (AMD EPYC, Intel Xeon).", "a search for a fragment's poses among spectators with the learned potential PET-MAD (142 atoms): 550 s on 16 vCPUs (AMD EPYC).", "rev-vdW-DF2 search for a saddle and its ends in our DFT code, with the learned potential PET-MAD choosing the steps (142 atoms): 5,944 s on 16 vCPUs (Intel Xeon).", "r²SCAN+rVV10 single point on a slab in our DFT code, with a search for lower electronic states, 2 runs (136 to 142 atoms): 462 to 489 s each on 16 vCPUs (AMD EPYC).", "optB88-vdW single point on a slab in our DFT code, with a search for lower electronic states, 2 runs (136 to 142 atoms): 134 to 145 s each on 16 vCPUs (AMD EPYC).", "RPBE single point on a slab in our DFT code, with a search for lower electronic states, 2 runs (136 to 142 atoms): 117 to 321 s each on 16 vCPUs (AMD EPYC, Intel Xeon).", "rev-vdW-DF2 force constants of an adsorbate by finite differences in our DFT code (142 atoms): 1,626 s on 16 vCPUs (Intel Xeon)."]}